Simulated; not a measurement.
{"formula": "Cs2TeBr6", "space_group": "Fm-3m", "property": "relaxed structure and ground state", "method": {"name": "revPBE+D3", "program": "dft", "in_general": "The crystal is relaxed with density functional theory in a plane-wave PAW code, using revPBE+D3, with spin. That is revPBE, a GGA functional, with the D3(BJ) correction for dispersion forces. DFT starts from a learned potential's guess (PET-MAD or PET-OMat) where that lies near the starting structure, and from the starting structure too where the guess goes far. A few collinear magnetic orders are tried wherever a moment survives, and the relaxation keeps the starting symmetry unless such an order lowers it. All this is at 0 K, for perfectly ordered crystals, without zero-point energy, spin–orbit coupling or a Hubbard U."}, "values": {"volume_Å3_per_atom": 37.64, "density_g_per_cm3": 4.28, "formation_energy_eV_per_atom": -1.135, "band_gap_eV": 2.07, "least_direct_gap_eV": 2.29, "magnetic_order": "none"}, "structure": {"cell": {"a": 11.066}, "sites": [["Cs", "8c", 0.25, 0.25, 0.25], ["Te", "4a", 0, 0, 0], ["Br", "24e", 0.2472, 0, 0]], "relaxed_in": "revPBE+D3", "starting_structure": "a measured one from the Crystallography Open Database", "before_relaxation": {"space_group": "Fm-3m", "cell": {"a": 10.873}, "sites": [["Cs", "8c", 0.25, 0.25, 0.25], ["Te", "4a", 0, 0, 0], ["Br", "24e", 0.2486, 0, 0]]}}, "measured": ["Measured at an unlisted temperature: a = 10.873 Å (Zeitschrift für Naturforschung B 42, 1273, 1987; COD 7222860). The relaxed volume is 5.4% larger. In the measured cell, the relaxed fractional coordinates put every atom within 0.02 Å of its measured place."], "notes_on_the_results": {"notes": ["Relaxed Cs₂TeBr₆: space group Fm-3m, 9 atoms in the primitive cell, 37.64 Å³ per atom, 4.28 g/cm³", "Neighbours: Cs has 12 Br at 3.91 Å [CsBr₁₂ cuboctahedron]. Te has 6 Br at 2.74 Å [TeBr₆ octahedron]. Br has 1 Te at 2.74 Å and 4 Cs at 3.91 Å.", "Formation energy: −1.135 eV per atom, from bcc Cs (space group Im-3m), trigonal Te (space group P3_121) and solid Br₂ (space group Cmce).", "Magnetism: no moments survive from a start with parallel spins.", "Band gap (revPBE+D3): 2.07 eV, indirect, from W to L. The least direct gap is 2.29 eV, at L."]}, "run_times": {"this_calculation": ["revPBE+D3 single point (9 atoms, 3×3×3 k-mesh, spin-polarised): 6 s on 4 vCPUs (Intel Xeon).", "revPBE+D3 relaxation, 2 runs (9 atoms): 15 s (5×5×5 k-mesh, 2 steps) and 23 s (3×3×3 k-mesh, 6 steps) on 4 vCPUs (Intel Xeon).", "revPBE+D3 single point with band energies, 2 runs (9 atoms, 3×3×3 k-mesh): 11 s (bands at 13 k-points) and 12 s (bands at 22 k-points) on 4 vCPUs (Intel Xeon).", "s-dftd3, D3 dispersion energies at several volumes (9 atoms): 2 s on 4 vCPUs (AMD EPYC).", "Together these used 4.6 vCPU-minutes."]}}